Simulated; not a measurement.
{"formula": "Zr5In3", "space_group": "Cmmm", "property": "Bader charges", "method": {"name": "r²SCAN, with Bader's analysis of the density", "program": "our DFT code", "known_error": "In our tests on over 100 crystals, our DFT code's and VASP's mean charges of an element differed by 0.01 e in the median, and by about 0.3 e at most, in perchlorates, where our DFT code's match a calculation with all the electrons."}, "notes": ["Sites are numbered by element in the order of the structure's list, and are given only where an element's atoms differ by 0.05 e or more.", "A Bader charge is not an oxidation state: in a salt it's usually smaller, and in an alloy it also counts how the atoms share the space.", "Our own script averages the atoms' charges, and gives any maximum of the density on a bond between two like atoms of a non-metal or metalloid to those atoms.", "Electrons between the atoms, as in an electride, count as an atom's unless the density has a maximum there."], "caution": "The crystal's structure or ground state is in some doubt; see the notes after the results.", "structure": {"cell": {"a": 8.919, "b": 8.935, "c": 4.471}, "sites": [["Zr", "2a", 0, 0, 0], ["Zr", "4e", 0.25, 0.25, 0], ["Zr", "4j", 0, 0.2407, 0.5], ["In", "2b", 0.5, 0, 0], ["In", "4h", 0.2497, 0, 0.5]], "relaxed_in": "r²SCAN", "starting_structure": "a calculated one from the Alexandria database"}, "values": {"mean_charges_e": {"Zr": 0.63, "In": -1.05}, "charges_of_unlike_sites_e": {"Zr1": 0.45, "Zr2": 0.67, "Zr3": 0.68, "In1": -0.75, "In2": -1.2}, "mean_basin_volumes_Å3": {"Zr": 19.6, "In": 26.8}}, "ground_state": {"method": "r²SCAN", "program": "our DFT code", "energy_above_hull_meV_per_atom": 58, "magnetic_order": "none"}, "notes_on_the_results": {"notes": ["The remaining notes are on the crystal's structure and ground state.", "The crystal lies 58 meV per atom above another structure of this formula, one built by analogy with a form of Zr₅Al₃, in space group I4/mcm."]}, "run_times": {"this_property": ["Our DFT code, r²SCAN single point with Bader charges (8 atoms, 512 k-points): 34 s on 4 vCPUs (AMD EPYC)."]}}